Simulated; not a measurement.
{"formula": "Cu2ZnSiTe3S", "space_group": "Cm", "property": "surface energy and band edges", "of": {"face": "(0 0 1)", "terminations": ["half a plane of Cu, with 2 Te at 1.54 Å beneath it as cut", "half a plane of Cu, with Te at 1.20 Å beneath it as cut"]}, "method": {"name": "r²SCAN on a slab", "program": "dft"}, "notes": ["The cut leaves half of one plane on each side, and a face that ends in a whole plane can have very different values.", "The cut breaks 8.9 Cu–Te (2.56 to 2.58 Å) and 3.0 Cu–S (2.28 Å) bonds per nm², for the two new faces together.", "The slab's two sides differ, so its energy and stress are their means, and any pair of numbers is in the order of the terminations.", "The slab is bare and stoichiometric. A learned potential (PET-OMat) chose its cut.", "The values leave out spin–orbit coupling.", "The remaining notes are on the crystal's structure and ground state.", "r²SCAN puts Cu's and Ag's filled d levels too high, so such a compound's gap is typically 0.6 to 1.1 eV too narrow, and can close."], "caution": "Some of these results are doubtful; see the notes after them.", "values": {"mean_surface_energy_J_per_m2": null, "ionisation_energy_eV": null, "electron_affinity_eV": null}, "structure": {"cell": {"a": 8.15, "b": 8.236, "c": 7.008, "beta": 124.71}, "sites": [["Cu", "4b", 0, 0.2234, 0], ["Zn", "2a", 0.4683, 0, 0.4627], ["Si", "2a", 0.0046, 0, 0.4626], ["Te", "2a", 0.6222, 0, 0.2084], ["Te", "4b", 0.12, 0.2422, 0.7334], ["S", "2a", 0.1074, 0, 0.2331]], "relaxed_in": "r²SCAN", "starting_structure": "a calculated one from the Open Quantum Materials Database", "slab": {"atoms": 32, "thickness_A": 23.0, "surface_cell": {"a": 5.79, "b": 5.79, "gamma": 90.6}}}, "ground_state": {"method": "r²SCAN", "program": "dft", "energy_above_hull_meV_per_atom": 48, "magnetic_order": "none"}, "notes_on_the_results": {"notes": ["As cut, the slab has an electric field inside, from a polar cut or from charge that passes between its sides, and it wasn't relaxed. Another termination of this face needn't have one. Such a field tilts a slab's levels, and makes its energy depend on its thickness. So its figures are unreliable, and none is given as a value."], "on_the_method": {"known_error": "None applies, since it gives no value."}}, "run_times": {"this_property": ["The learned potential PET-OMat, first guess at the structure, which DFT may not use (8 atoms): 12 s on 4 vCPUs (AMD EPYC).", "The learned potential PET-OMat, screening and relaxations of candidate slabs, 4 runs (at most 128 atoms): from 52 s (1 face) to 4.0 min (13 faces) on 16 vCPUs, summing to 7.5 min.", "r²SCAN single point, 23 runs: from 19 s (24 atoms, 20 k-points, cell with vacuum) to 5.7 min (64 atoms, 40 k-points, cell with vacuum) on 16 vCPUs (AMD EPYC), summing to 30 min.", "r²SCAN single point, 4 runs: from 23 s (8 atoms, 140 k-points) to 63 s (24 atoms, 16 k-points, cell with vacuum) on 4 vCPUs (AMD EPYC), summing to 2.8 min.", "r²SCAN single point, 2 runs (8 atoms): 12 s (150 k-points) and 18 s (144 k-points) on 4 vCPUs (Intel Xeon 6975P-C).", "r²SCAN single point (16 atoms, 84 k-points): 23 s on 16 vCPUs (AMD EPYC).", "r²SCAN relaxation in a fixed cell, 8 runs (cell with vacuum): from 41 s (24 atoms, 16 k-points, 6 steps) to 4.6 min (64 atoms, 12 k-points, 11 steps) on 16 vCPUs (AMD EPYC), summing to 17 min.", "r²SCAN single point with band energies, 4 runs (cell with vacuum): from 64 s (32 atoms, 20 k-points, bands at 29 k-points) to 3.0 min (64 atoms, 12 k-points, bands at 17 k-points) on 16 vCPUs (AMD EPYC), summing to 8.0 min.", "r²SCAN single point with band energies, 2 runs (8 atoms, bands at 1 k-point): 11 s (75 k-points) and 13 s (100 k-points) on 4 vCPUs (AMD EPYC).", "HSE06 single point with band energies (8 atoms, 75 k-points, bands at 3 k-points): 36 s on 16 vCPUs (AMD EPYC).", "HSE06 single point, 4 runs (cell with vacuum): from 70 s (24 atoms, 9 k-points) to 4.3 min (48 atoms, 6 k-points) on 16 vCPUs (AMD EPYC), summing to 10 min.", "Together these used 20 vCPU-hours.", "These runs were for 6 cuts of its faces together."]}}